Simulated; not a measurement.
{"formula": "C8H8CdN4S2", "space_group": "C2/c", "property": "orbital make-up of the electronic states", "method": {"name": "r²SCAN+rVV10, with Löwdin's projections of the states", "program": "our DFT code", "known_error": "In our tests on 61 crystals, our DFT code and VASP agreed within 0.05 eV on a centre and 1 point on a share nine times in ten, but another choice of orbitals often changes a share by 10 to 60% of itself, and typically moves a centre by 0.1 eV, or by 0.3 for an early metal's d and 0.7 for a metal's p."}, "notes": ["Our DFT code projects the states on free atoms' orbitals, made orthogonal by Löwdin's method, and our own script averages over energy, so counts and shares are approximate.", "A shell's centre is the mean energy of the middle 80% of its filled states, over all its element's atoms, and its marks are the means around their 10% and 90% points. Its count includes its share of the bonds, so a formally empty shell has one too.", "What a shell has below the lowest energy that is counted, as in the 2s bands of N, O and F, is left out, so its count can be short.", "In our tests against measurement (in arXiv:1505.05245 and arXiv:2007.11150), r²SCAN put the d states of Zn and Cd 1.6 to 3.2 eV too high.", "Energies are from the valence-band top, and states are counted down to −12 eV, or −17 for Cd 4d. A shell may have gaps between its marks, so its centre is a mean and needn't be a level. Weight in a distant band can pull a mark far out, and the centre too.", "The shares of the highest filled and the lowest empty state are means over any states that are degenerate with them. Those within 0.3 eV can differ, since a flatter band nearby can outweigh that state.", "The rest of the states lies in shells that aren't named, such as most elements' outer s, or in no orbital, as between the atoms. At the lowest empty state it is so large that the named shells are a poor description. Most metals' empty p shells aren't projected on, so their neighbours' counts and shares take in part of that weight.", "The remaining notes are on the crystal's structure and ground state.", "The gap in r²SCAN+rVV10 is typically 20 to 30% too narrow, by our tests."], "structure": {"cell": {"a": 10.548, "b": 12.759, "c": 8.339, "beta": 104.73}, "sites": [["Cd", "4e", 0, 0.2109, 0.25], ["C", "4e", 0, 0.5774, 0.25], ["C", "4e", 0, 0.7951, 0.25], ["C", "8f", 0.0597, 0.2597, 0.8937], ["C", "8f", 0.0596, 0.369, 0.8945], ["C", "8f", 0.2311, 0.3813, 0.4633], ["N", "8f", 0.1156, 0.204, 0.042], ["N", "8f", 0.1539, 0.3344, 0.3633], ["H", "4e", 0, 0.4926, 0.25], ["H", "4e", 0, 0.8801, 0.25], ["H", "8f", 0.1047, 0.4111, 1.0077], ["H", "8f", 0.1349, 0.1275, 0.0218], ["H", "8f", 0.1986, 0.2382, 0.1113], ["S", "8f", 0.1631, 0.0513, 0.3978]], "relaxed_in": "r²SCAN+rVV10", "starting_structure": "a measured one from the Crystallography Open Database"}, "values": {"filled_shells": {"Cd 4d": {"electrons_per_atom": 10.0, "centre_eV": -7.43, "lower_mark_eV": -8.1, "upper_mark_eV": -5.7}, "C 2p": {"electrons_per_atom": 2.6, "centre_eV": -4.77, "lower_mark_eV": -9.1, "upper_mark_eV": -1.1}, "N 2p": {"electrons_per_atom": 3.9, "centre_eV": -4.92, "lower_mark_eV": -8.8, "upper_mark_eV": -0.9}, "H 1s": {"electrons_per_atom": 0.6, "centre_eV": -6.62, "lower_mark_eV": -9.8, "upper_mark_eV": -3.6}, "S 3p": {"electrons_per_atom": 4.4, "centre_eV": -2.47, "lower_mark_eV": -6.4, "upper_mark_eV": -0.7}}, "shares_within_0.3_eV_of_the_valence_band_top_percent": {"C 2p": 60, "N 2p": 25, "S 3p": 10, "Cd 4d": 1, "H 1s": 1, "the rest": 3}, "shares_within_0.3_eV_of_the_conduction_band_bottom_percent": {"C 2p": 49, "N 2p": 11, "H 1s": 2, "S 3p": 1, "the rest": 37}, "shares_of_the_highest_filled_state_percent": {"C 2p": 64, "N 2p": 23, "S 3p": 7, "Cd 4d": 2, "H 1s": 1, "the rest": 4}, "shares_of_the_lowest_empty_state_percent": {"C 2p": 41, "N 2p": 14, "S 3p": 1, "H 1s": 1, "the rest": 44}}, "ground_state": {"method": "r²SCAN+rVV10", "program": "our DFT code", "energy_above_hull_meV_per_atom": 189, "magnetic_order": "none"}, "run_times": {"this_property": ["Our DFT code, r²SCAN+rVV10 single point with density of states (46 atoms, 48 k-points, 7×7×7 k-mesh for the density of states): 73 s on 16 vCPUs (AMD EPYC)."]}}